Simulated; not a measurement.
{"formula": "Zn2Mn(PO4)2", "space_group": "P2_1/c", "property": "band gap and magnetic moments under pressure", "method": {"name": "r²SCAN+U (U = 1.7 eV on Mn), from cells of slightly less and more volume with the shape and atoms relaxed, at 0 K", "program": "dft", "known_error": "In our tests of r²SCAN on nine mostly stiff crystals without moments, the gap's dE/d ln V was on average 1.0 eV from the measured one and its dE/dP 7 meV per GPa, though a soft crystal's error per GPa can be many times that, and those tests say nothing of a magnet's slopes."}, "notes": ["The remaining notes are on the crystal's structure and ground state.", "In our tests on oxides of divalent Mn or Ni, the gap in r²SCAN with a U was mostly too narrow, by up to 1.8 eV.", "r²SCAN+U can choose the wrong magnetic order, or give one to a crystal that really has none."], "caution": "Some of these results are doubtful; see the notes after them.", "values": {"gap_slope_with_pressure_meV_per_GPa": 15.8, "gap_slope_with_log_volume_eV": -1.13, "least_direct_gap_slope_with_log_volume_eV": -0.95, "log_moment_slope_with_log_volume": 0.02, "hydrostatic_bulk_modulus_GPa": 71.6}, "structure": {"cell": {"a": 5.058, "b": 8.61, "c": 8.758, "beta": 120.45}, "sites": [["Zn", "4e", 0.0442, 0.134, 0.6208], ["Mn", "2a", 0, 0, 0], ["P", "4e", 0.3342, 0.6949, 0.3011], ["O", "4e", 0.1759, 0.6433, 0.7461], ["O", "4e", 0.1804, 0.5835, 0.1396], ["O", "4e", 0.2886, 0.6365, 0.45], ["O", "4e", 0.3231, 0.2038, 0.1392]], "relaxed_in": "r²SCAN+U (U = 1.7 eV on Mn)", "starting_structure": "a guess, made by putting other elements into another crystal's structure, and relaxing or resizing it with learned potentials"}, "ground_state": {"method": "r²SCAN+U", "program": "dft", "energy_above_hull_meV_per_atom": 0, "band_gap_eV": 3.28, "magnetic_order": "antiferromagnetic"}, "notes_on_the_results": {"notes": ["With 2% less and more volume (steps of 0.02 in ln V), and the shape and atoms relaxed, in the same magnetic order, the pressure changes by +1.44 and −1.43 GPa, which is a bulk modulus of 71.6 GPa. Each 1% of volume changes a by 0.10%, b by 0.18% and c by 0.41%, and the angles too.", "The r²SCAN+U gap changes by +26 meV when squeezed and by −19 meV when stretched, so dE/d ln V is −1.13 eV and dE/dP is 15.8 meV per GPa.", "The least direct gap changes by +22 meV when squeezed and by −16 meV when stretched, so its dE/d ln V is −0.95 eV and its dE/dP is 13.2 meV per GPa.", "The integral of the spin density's size, which is 0.38 μB per atom, changes by −0.03% when squeezed and by +0.03% when stretched, so d ln m/d ln V is 0.02.", "A slope of under 1 eV in the volume is within the method's error, so even its sign is unsure."]}, "run_times": {"this_property": ["r²SCAN+U relaxation in a fixed cell, 9 runs (26 atoms, 120 k-points, spin-polarised): from 47 s (2 steps) to 97 s (6 steps) on 16 vCPUs (AMD EPYC), summing to 11 min.", "r²SCAN+U single point with band energies, 3 runs (26 atoms, 120 k-points, bands at 73 k-points, spin-polarised): 46 to 48 s each on 16 vCPUs (AMD EPYC), summing to 2.4 min.", "Together these used 3.5 vCPU-hours."]}}